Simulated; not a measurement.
{"formula": "CoP2", "space_group": "P2_1/c", "property": "relaxed structure and ground state", "method": {"name": "r²SCAN0", "program": "dft", "in_general": "The crystal is relaxed with density functional theory in a plane-wave PAW code, using r²SCAN0, a hybrid of r²SCAN with a quarter of exact exchange, with spin. DFT starts from a learned potential's guess (PET-MAD or PET-OMat) where that lies near the starting structure, and from the starting structure too where the guess goes far. A few collinear magnetic orders are tried wherever a moment survives, and the relaxation keeps the starting symmetry unless such an order lowers it. All this is at 0 K, for perfectly ordered crystals, without zero-point energy, spin–orbit coupling, a Hubbard U or long-range dispersion forces. Here r²SCAN relaxes each crystal first and searches its magnetic orders. r²SCAN0 then relaxes it again on a coarser k-mesh, and its energy is corrected to the usual mesh by the change that r²SCAN shows between the two. In HSE06, where we tested it, that leaves an error of about 2 meV per atom in an insulator, and up to 20 in a metal. Where both functionals give a crystal no moments and a gap of over 0.15 eV, and r²SCAN shows that the coarser mesh displaces its structure, that is corrected in the same way.", "caveats": ["The hcp Co that was compared keeps the crystal's symmetry. In our tests in HSE06, a state of its d orbitals with lower symmetry lay up to 0.11 eV per atom below that, though still above fcc Co.", "If this gap lies between the filled and the empty d levels of Co, a hybrid may overstate it, since in pyrite HSE06 sets such levels over 1 eV farther apart than GW does (Zhang and Jiang, 2021, Front. Chem. 9, 747972)."]}, "notes": ["The hcp Co that was compared keeps the crystal's symmetry. In our tests in HSE06, a state of its d orbitals with lower symmetry lay up to 0.11 eV per atom below that, though still above fcc Co."], "values": {"volume_Å3_per_atom": 12.59, "density_g_per_cm3": 5.31, "formation_energy_eV_per_atom": -0.351, "band_gap_eV": 1.18, "least_direct_gap_eV": 1.18, "magnetic_order": "none"}, "structure": {"cell": {"a": 5.492, "b": 5.505, "c": 5.546, "beta": 115.69}, "sites": [["Co", "4e", 0.2291, 0.0023, 0.2149], ["P", "4e", 0.1597, 0.1272, 0.8192], ["P", "4e", 0.3402, 0.6259, 0.1364]], "relaxed_in": "r²SCAN0", "starting_structure": "a measured one from the Crystallography Open Database", "before_relaxation": {"space_group": "P2_1/c", "cell": {"a": 5.551, "b": 5.549, "c": 5.614, "beta": 114.71}, "sites": [["Co", "4e", 0.2292, 0.0012, 0.2141], ["P", "4e", 0.1617, 0.1279, 0.818], ["P", "4e", 0.341, 0.6267, 0.1352]]}}, "measured": ["Measured at an unlisted temperature: a = 5.551 Å, b = 5.549 Å, c = 5.614 Å and β = 114.71° (Jeitschko et al., Journal of Solid State Chemistry 52, 320, 1984; COD 1536136). The relaxed volume is 3.8% smaller. In the measured cell, the relaxed fractional coordinates put every atom within 0.02 Å of its measured place."], "notes_on_the_results": {"notes": ["Relaxed CoP₂: space group P2_1/c, 12 atoms in the primitive cell, 12.59 Å³ per atom, 5.31 g/cm³", "Neighbours: Co has 6 P at 2.17 to 2.26 Å and 1 Co at 2.61 Å [CoP₆ octahedron, angles 79 to 106°]. P1 has 3 Co (1 at 2.17, 1 at 2.18 and 1 at 2.20 Å) and 1 P at 2.20 Å. P2 has 1 P at 2.20 Å and 3 Co (1 at 2.25 and 2 at 2.26 Å).", "Formation energy: −0.351 eV per atom, from hcp Co (space group P6_3/mmc, antiferromagnetic in the lowest state that our search found in r²SCAN0, unlike the real metal) and black P (space group Cmce; measured enthalpies start from red P or else from white P, which lies higher).", "Magnetism: no moments. No lower state with moments came from a search in r²SCAN, or from a start with high spins in r²SCAN0.", "r²SCAN had relaxed the crystal to 12.93 Å³ per atom.", "Band gap (r²SCAN0): 1.18 eV, direct, at the zone-boundary point k = (0.5, 0, 0). If this gap lies between the filled and the empty d levels of Co, a hybrid may overstate it, since in pyrite HSE06 sets such levels over 1 eV farther apart than GW does (Zhang and Jiang, 2021, Front. Chem. 9, 747972). On this structure r²SCAN's gap is 0.42 eV, and direct. Here k is in the reciprocal axes of the conventional cell."]}, "run_times": {"this_calculation": ["The learned potential PET-OMat, first guess at the structure, which DFT may not use (12 atoms): 7 s on 4 vCPUs (Intel Xeon).", "r²SCAN single point, 5 runs (12 atoms): from 6 s (48 k-points) to 12 s (256 k-points) on 4 vCPUs (AMD EPYC), summing to 47 s.", "r²SCAN relaxation (12 atoms, 128 k-points, 5 steps): 8 s on 16 vCPUs (Intel Xeon).", "r²SCAN0 single point, 3 runs (12 atoms): from 13 s (90 k-points) to 71 s (48 k-points, spin-polarised) on 16 vCPUs, summing to 2.0 min.", "r²SCAN0 single point (12 atoms, 48 k-points, spin-polarised): 2.2 min on 16 vCPUs (Intel Xeon).", "r²SCAN0 relaxation (12 atoms, 48 k-points, 7 steps): 52 s on 16 vCPUs (AMD EPYC).", "r²SCAN single point with band energies (12 atoms, 144 k-points, bands at 243 k-points): 30 s on 16 vCPUs (Intel Xeon).", "r²SCAN single point with band energies, 2 runs (12 atoms, 144 k-points): 8 s (bands at 10 k-points) and 10 s (bands at 33 k-points) on 4 vCPUs (AMD EPYC).", "r²SCAN0 single point with band energies (12 atoms, 90 k-points, bands at 5 k-points): 28 s on 16 vCPUs (AMD EPYC).", "Together these used 1.7 vCPU-hours."]}}